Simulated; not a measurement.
{"series": "on hydroxylated monoclinic HfO₂(-111), with 2.3 terminal OH and 2.3 bridging OH per nm²: FeL₂ binds at O–H and loses L as HL", "what_changes": "the ligand L", "about": "These values are gathered from the members' own records, and the series may have further members that aren't given here. A pair of members is compared in the methods that have both. The methods disagree on it if two put it in opposite orders, each by more than any stated margin, and it's otherwise too close to tell if one is within that margin. Signs are counted likewise. A percentage is null where the mean size is within the margin. Agreement between methods doesn't show that they're right.", "quantities": [{"quantity": "the largest rise on the whole way from the reactants to the products, any desorption included, in eV", "methods_and_checks": ["Plane-wave PAW DFT on slabs in the DFT code, with no zero-point terms. A learned potential proposed the structures, r²SCAN+rVV10 converged them, and any other method is a single point on those. This sort of step missed our check against measurements. Against 4 measured apparent activation energies, of silanes with silica's OH and of water with Al–CH₃, with zero-point terms added, r²SCAN+rVV10 was off by 0.27 eV on average (31% of their mean size), and too low in 2. On the same structures the error was 0.26 eV (30%) in HSE06-D3(BJ), 0.28 eV (33%) in rev-vdW-DF2, 0.48 eV (56%) in RPBE. Of 5 differences over 0.3 eV between those cases, r²SCAN+rVV10 had the right sign in 3, and was off by 0.45 eV (55%) on average. One reference was measured in supercritical CO₂, and one is our slope through two measured rates. No barrier of a metal precursor, or on a nitride, was checked. As a rough test of energies, one molecule's ligand exchanges in r²SCAN+rVV10 released this share of a whole cycle's measured heat, which includes the film's condensation: 72% for Al₂O₃. RPBE has no dispersion term, so can put a state that dispersion binds, as it does a large adsorbed molecule, far too high. The methods' agreement is therefore also counted without it."], "members": [{"member": "Cp", "note": "Its own record lists a doubt. The program warned of one of its states in rev-vdW-DF2 and RPBE.", "r²SCAN+rVV10": 2.09, "HSE06-D3(BJ)": 1.9, "rev-vdW-DF2": 2.43, "RPBE": 2.94, "ωB97M-V": 2.04}, {"member": "iPr-amd", "note": "Its own record lists a doubt.", "r²SCAN+rVV10": 1.3, "HSE06-D3(BJ)": 1.38, "rev-vdW-DF2": 0.89, "RPBE": 2.36, "ωB97M-V": 1.58}], "agreement": {"margin": 0.03, "all methods but RPBE": {"on_each_member's_sign": {"agree": 2, "disagree": 0}, "on_each_pair's_order": {"agree": 1, "disagree": 0}}, "all methods": {"on_each_member's_sign": {"agree": 2, "disagree": 0}, "on_each_pair's_order": {"agree": 1, "disagree": 0}}, "HSE06-D3(BJ) against r²SCAN+rVV10": {"on_each_member's_sign": {"agree": 2, "disagree": 0}, "on_each_pair's_order": {"agree": 1, "disagree": 0}, "mean_difference": -0.055, "mean_absolute_difference_as_percent_of_the_mean_size": 8.0, "mean_absolute_difference_in_changes_between_members_as_percent_of_their_mean_size": 34.2}, "rev-vdW-DF2 against r²SCAN+rVV10": {"on_each_member's_sign": {"agree": 2, "disagree": 0}, "on_each_pair's_order": {"agree": 1, "disagree": 0}, "mean_difference": -0.035, "mean_absolute_difference_as_percent_of_the_mean_size": 22.1, "mean_absolute_difference_in_changes_between_members_as_percent_of_their_mean_size": 94.9}, "ωB97M-V against r²SCAN+rVV10": {"on_each_member's_sign": {"agree": 2, "disagree": 0}, "on_each_pair's_order": {"agree": 1, "disagree": 0}, "mean_difference": 0.115, "mean_absolute_difference_as_percent_of_the_mean_size": 9.7, "mean_absolute_difference_in_changes_between_members_as_percent_of_their_mean_size": 41.8}, "RPBE against r²SCAN+rVV10": {"on_each_member's_sign": {"agree": 2, "disagree": 0}, "on_each_pair's_order": {"agree": 1, "disagree": 0}, "mean_difference": 0.955, "mean_absolute_difference_as_percent_of_the_mean_size": 56.3, "mean_absolute_difference_in_changes_between_members_as_percent_of_their_mean_size": 26.6}}}, {"quantity": "the adsorption energy, in eV", "methods_and_checks": ["Plane-wave PAW DFT on slabs in the DFT code, with no zero-point terms. A learned potential proposed the structures, r²SCAN+rVV10 converged them, and any other method is a single point on those. This sort of step missed our check against measurements. Against 4 measured apparent activation energies, of silanes with silica's OH and of water with Al–CH₃, with zero-point terms added, r²SCAN+rVV10 was off by 0.27 eV on average (31% of their mean size), and too low in 2. On the same structures the error was 0.26 eV (30%) in HSE06-D3(BJ), 0.28 eV (33%) in rev-vdW-DF2, 0.48 eV (56%) in RPBE. Of 5 differences over 0.3 eV between those cases, r²SCAN+rVV10 had the right sign in 3, and was off by 0.45 eV (55%) on average. One reference was measured in supercritical CO₂, and one is our slope through two measured rates. No barrier of a metal precursor, or on a nitride, was checked. As a rough test of energies, one molecule's ligand exchanges in r²SCAN+rVV10 released this share of a whole cycle's measured heat, which includes the film's condensation: 72% for Al₂O₃. RPBE has no dispersion term, so can put a state that dispersion binds, as it does a large adsorbed molecule, far too high. The methods' agreement is therefore also counted without it."], "members": [{"member": "Cp", "note": "Its own record lists a doubt.", "r²SCAN+rVV10": -0.86, "HSE06-D3(BJ)": -0.93, "rev-vdW-DF2": -0.67, "RPBE": 0.32, "ωB97M-V": -0.89}, {"member": "iPr-amd", "note": "Its own record lists a doubt.", "r²SCAN+rVV10": -1.93, "HSE06-D3(BJ)": -2.21, "rev-vdW-DF2": -1.27, "RPBE": 1.87, "ωB97M-V": -2.27}], "agreement": {"margin": 0.03, "all methods but RPBE": {"on_each_member's_sign": {"agree": 2, "disagree": 0}, "on_each_pair's_order": {"agree": 1, "disagree": 0}}, "all methods": {"on_each_member's_sign": {"agree": 0, "disagree": 2}, "on_each_pair's_order": {"agree": 0, "disagree": 1}}, "HSE06-D3(BJ) against r²SCAN+rVV10": {"on_each_member's_sign": {"agree": 2, "disagree": 0}, "on_each_pair's_order": {"agree": 1, "disagree": 0}, "mean_difference": -0.175, "mean_absolute_difference_as_percent_of_the_mean_size": 12.5, "mean_absolute_difference_in_changes_between_members_as_percent_of_their_mean_size": 19.6}, "rev-vdW-DF2 against r²SCAN+rVV10": {"on_each_member's_sign": {"agree": 2, "disagree": 0}, "on_each_pair's_order": {"agree": 1, "disagree": 0}, "mean_difference": 0.425, "mean_absolute_difference_as_percent_of_the_mean_size": 30.5, "mean_absolute_difference_in_changes_between_members_as_percent_of_their_mean_size": 43.9}, "ωB97M-V against r²SCAN+rVV10": {"on_each_member's_sign": {"agree": 2, "disagree": 0}, "on_each_pair's_order": {"agree": 1, "disagree": 0}, "mean_difference": -0.185, "mean_absolute_difference_as_percent_of_the_mean_size": 13.3, "mean_absolute_difference_in_changes_between_members_as_percent_of_their_mean_size": 29.0}, "RPBE against r²SCAN+rVV10": {"on_each_member's_sign": {"agree": 0, "disagree": 2}, "on_each_pair's_order": {"agree": 0, "disagree": 1}, "mean_difference": 2.49, "mean_absolute_difference_as_percent_of_the_mean_size": 178.5, "mean_absolute_difference_in_changes_between_members_as_percent_of_their_mean_size": 244.9}}}, {"quantity": "the reaction energy, in eV", "methods_and_checks": ["Plane-wave PAW DFT on slabs in the DFT code, with no zero-point terms. A learned potential proposed the structures, r²SCAN+rVV10 converged them, and any other method is a single point on those. This sort of step missed our check against measurements. Against 4 measured apparent activation energies, of silanes with silica's OH and of water with Al–CH₃, with zero-point terms added, r²SCAN+rVV10 was off by 0.27 eV on average (31% of their mean size), and too low in 2. On the same structures the error was 0.26 eV (30%) in HSE06-D3(BJ), 0.28 eV (33%) in rev-vdW-DF2, 0.48 eV (56%) in RPBE. Of 5 differences over 0.3 eV between those cases, r²SCAN+rVV10 had the right sign in 3, and was off by 0.45 eV (55%) on average. One reference was measured in supercritical CO₂, and one is our slope through two measured rates. No barrier of a metal precursor, or on a nitride, was checked. As a rough test of energies, one molecule's ligand exchanges in r²SCAN+rVV10 released this share of a whole cycle's measured heat, which includes the film's condensation: 72% for Al₂O₃. RPBE has no dispersion term, so can put a state that dispersion binds, as it does a large adsorbed molecule, far too high. The methods' agreement is therefore also counted without it."], "members": [{"member": "Cp", "note": "Its own record lists a doubt. In HSE06-D3(BJ) and ωB97M-V another of its products lies lower.", "r²SCAN+rVV10": 0.68, "HSE06-D3(BJ)": 0.42, "rev-vdW-DF2": 1.23, "RPBE": 1.7, "ωB97M-V": 0.6}, {"member": "iPr-amd", "note": "Its own record lists a doubt. In RPBE another of its products lies lower.", "r²SCAN+rVV10": -1.37, "HSE06-D3(BJ)": -1.34, "rev-vdW-DF2": -0.89, "RPBE": 0.7, "ωB97M-V": -1.49}], "agreement": {"margin": 0.03, "all methods but RPBE": {"on_each_member's_sign": {"agree": 2, "disagree": 0}, "on_each_pair's_order": {"agree": 1, "disagree": 0}}, "all methods": {"on_each_member's_sign": {"agree": 1, "disagree": 1}, "on_each_pair's_order": {"agree": 1, "disagree": 0}}, "HSE06-D3(BJ) against r²SCAN+rVV10": {"on_each_member's_sign": {"agree": 2, "disagree": 0}, "on_each_pair's_order": {"agree": 1, "disagree": 0}, "mean_difference": -0.115, "mean_absolute_difference_as_percent_of_the_mean_size": 14.1, "mean_absolute_difference_in_changes_between_members_as_percent_of_their_mean_size": 14.1}, "rev-vdW-DF2 against r²SCAN+rVV10": {"on_each_member's_sign": {"agree": 2, "disagree": 0}, "on_each_pair's_order": {"agree": 1, "disagree": 0}, "mean_difference": 0.515, "mean_absolute_difference_as_percent_of_the_mean_size": 50.2, "mean_absolute_difference_in_changes_between_members_as_percent_of_their_mean_size": 3.4}, "ωB97M-V against r²SCAN+rVV10": {"on_each_member's_sign": {"agree": 2, "disagree": 0}, "on_each_pair's_order": {"agree": 1, "disagree": 0}, "mean_difference": -0.1, "mean_absolute_difference_as_percent_of_the_mean_size": 9.8, "mean_absolute_difference_in_changes_between_members_as_percent_of_their_mean_size": 2.0}, "RPBE against r²SCAN+rVV10": {"on_each_member's_sign": {"agree": 1, "disagree": 1}, "on_each_pair's_order": {"agree": 1, "disagree": 0}, "mean_difference": 1.55, "mean_absolute_difference_as_percent_of_the_mean_size": 150.7, "mean_absolute_difference_in_changes_between_members_as_percent_of_their_mean_size": 51.2}}}]}